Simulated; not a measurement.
{"formula": "Ta3Be2", "space_group": "P4/mbm", "property": "electric field gradients and quadrupole couplings", "method": {"name": "r²SCAN", "program": "dft", "known_error": "In our tests on 74 crystals, 83 quadrupole couplings of various elements lay typically 10% from the measured ones, and within 25% four times in five, though small ones can be far off."}, "notes": ["The gradients are for atoms at rest. Vzz is the tensor's principal value of largest size. A coupling is the size of eQVzz/h, for the isotope's tabulated quadrupole moment Q (Stone, IAEA, INDC(NDS)-0833, 2021). A site's number counts its element's sites in the structure's order.", "Spin–orbit coupling is left out, which can move the gradients at and beside Ta. In our tests it moved some heavy elements' by next to nothing, and Bi's in Bi₂Se₃ by over half."], "caution": "Some of these results are doubtful; see the notes after them.", "structure": {"cell": {"a": 6.494, "c": 3.337}, "sites": [["Ta", "2a", 0, 0, 0], ["Ta", "4h", 0.179, 0.679, 0.5], ["Be", "4g", 0.3859, 0.8859, 0]], "relaxed_in": "r²SCAN", "starting_structure": "a calculated one from the Materials Project"}, "values": {"sites": {"Ta1": {"Vzz_1e21_V_per_m2": 18.4, "asymmetry": 0.0, "isotope": "181Ta", "quadrupole_coupling_size_MHz": 1411, "highest_NQR_line_MHz": 302}, "Ta2": {"Vzz_1e21_V_per_m2": 9.64, "asymmetry": 0.88, "isotope": "181Ta", "quadrupole_coupling_size_MHz": 739, "highest_NQR_line_MHz": 145}, "Be": {"Vzz_1e21_V_per_m2": 0.13, "asymmetry": 0.25, "Vzz_axis": "along c", "isotope": "9Be", "quadrupole_coupling_size_MHz": 0.168, "highest_NQR_line_MHz": 0.085}}}, "ground_state": {"method": "r²SCAN", "program": "dft", "energy_above_hull_meV_per_atom": 0, "magnetic_order": "none"}, "notes_on_the_results": {"notes": ["At Ta1 and Ta2, a coarser mesh of k-points may change the gradient by up to a quarter, or by 0.04 × 10²¹ V/m² where it is small.", "Where the asymmetry is near 1, Vzz's sign and axis say little."]}, "run_times": {"this_property": ["r²SCAN single point with electric field gradients (10 atoms, 2,754 k-points): 9 s on 16 vCPUs (AMD EPYC).", "r²SCAN single point with electric field gradients (10 atoms, 1,274 k-points): 14 s on 4 vCPUs (AMD EPYC).", "Together these used 3.3 vCPU-minutes."]}}